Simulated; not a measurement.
{"formula": "Li8PuO6", "space_group": "R-3", "property": "phonon spectrum", "method": {"name": "harmonic phonons by finite displacements in r²SCAN", "program": "The DFT code for the forces and phonopy 4.13 for the interpolation, with our own scripts for the force constants and sums", "known_error": "In our tests of r²SCAN on magnetic insulators, mostly with a U, the highest optical frequency at Γ, without any longitudinal shift, was typically 1% from the measured one and at worst 35% (17 crystals), and the entropy, which lacks the spins' part, up to 22% too low (4)."}, "notes": ["The force constants are from frozen waves at 4 distinct wavevectors, on a superlattice that is at least 11 Å across.", "The LO–TO splitting is from Born charges and ε∞ found by perturbation theory with PBEsol+U, on the crystal as relaxed in PBEsol+U, with a U of 4 eV on Pu, so the longitudinal modes and the highest frequency are less sure than the rest.", "The optical frequencies at Γ are without the shift of the longitudinal modes.", "The sums over the modes are given whether or not the crystal survives to each temperature, and leave out anharmonicity, thermal expansion and the spins' part.", "An instability between the calculated wavevectors could be missed, as could a weak one to a uniform strain.", "The Debye temperature is that of a Debye spectrum with the same mean frequency, and can lie far from the usual one, which rests on the sound waves.", "The dispersion's lines are in the reciprocal axes of the conventional cell, and run from Γ up to the wave that doubles the primitive cell. A point with * is interpolated, which is least sure for the lowest branches, and can make a real mode imaginary. At ζ = 0 the longitudinal modes have their shift for that direction.", "Wavevectors q are in the reciprocal axes of the conventional cell.", "The vibrations are calculated without spin–orbit coupling, which can shift them with such heavy atoms.", "We haven't tested the vibrations of any compound of Np, Pu, Am or Cm against measurement.", "The remaining notes are on the crystal's structure and ground state.", "A partly filled 5f shell has several states in r²SCAN, and a calculation can end in one that is up to 0.1 eV per atom above the lowest, with another gap and another ranking of the magnetic orders.", "r²SCAN puts the filled 5f levels of plutonium too high and the empty ones too low, so the real gap may be much wider than r²SCAN's, as it was by 1.5 to 2 eV in our tests of three dioxides.", "r²SCAN can choose the wrong magnetic order, or give one to a crystal that really has none."], "caution": "The crystal's structure or ground state is in some doubt; see the notes after the results.", "values": {"has_imaginary_modes": false, "highest_frequency_cm-1": 741, "optical_frequencies_at_gamma_cm-1": [163, 184, 190, 190, 196, 196, 252, 252, 263, 290, 290, 296, 296, 333, 333, 344, 349, 366, 366, 380, 382, 382, 401, 425, 447, 447, 452, 452, 486, 517, 517, 518, 518, 524, 527, 577, 581, 581, 595, 623, 623, 649], "highest_longitudinal_frequency_at_gamma_cm-1": 720, "frequencies_at_zone_boundary_cm-1": {"q = (1/2, 0, 1/2)": [81, 94, 118, 136, 171, 181, 211, 214, 235, 242, 248, 267, 275, 298, 300, 319, 325, 328, 330, 332, 349, 364, 370, 372, 383, 401, 408, 445, 455, 466, 480, 495, 502, 503, 521, 524, 543, 561, 565, 587, 593, 628, 639, 652, 733], "q = (0, 1/2, 1)": [83, 97, 111, 166, 174, 192, 200, 216, 227, 241, 248, 256, 279, 291, 304, 307, 321, 324, 342, 347, 355, 363, 370, 373, 376, 384, 425, 448, 458, 479, 486, 487, 499, 504, 515, 521, 540, 565, 566, 581, 602, 621, 636, 646, 741], "q = (0, 0, 3/2)": [91, 91, 122, 131, 131, 131, 228, 231, 231, 252, 252, 267, 267, 277, 325, 325, 325, 335, 347, 347, 354, 354, 374, 377, 377, 424, 432, 442, 442, 475, 475, 494, 494, 524, 524, 530, 540, 574, 574, 575, 592, 624, 624, 644, 715]}, "dispersion_cm-1": {"(ζ, 0, 0)": {"ζ = 0": [0, 0, 0, 163, 184, 190, 190, 196, 209, 252, 262, 263, 290, 290, 296, 332, 333, 333, 344, 349, 366, 380, 381, 382, 382, 401, 425, 447, 447, 452, 452, 486, 517, 518, 518, 524, 527, 568, 577, 581, 595, 623, 623, 649, 720], "ζ = 3/4*": [79, 90, 112, 127, 161, 179, 204, 222, 234, 242, 263, 267, 272, 284, 302, 324, 328, 332, 335, 348, 355, 359, 371, 377, 387, 394, 413, 443, 460, 464, 487, 494, 506, 506, 523, 527, 543, 561, 571, 580, 605, 618, 621, 655, 725], "ζ = 3/2": [83, 97, 111, 166, 174, 192, 200, 216, 227, 241, 248, 256, 279, 291, 304, 307, 321, 324, 342, 347, 355, 363, 370, 373, 376, 384, 425, 448, 458, 479, 486, 487, 499, 504, 515, 521, 540, 565, 566, 581, 602, 621, 636, 646, 741]}, "(ζ, ζ, 0)": {"ζ = 0": [0, 0, 0, 163, 184, 190, 190, 196, 209, 252, 262, 263, 290, 290, 296, 332, 333, 333, 344, 349, 366, 380, 381, 382, 382, 401, 425, 447, 447, 452, 452, 486, 517, 518, 518, 524, 527, 568, 577, 581, 595, 623, 623, 649, 720], "ζ = 1/3*": [88, 102, 107, 160, 171, 180, 202, 209, 228, 238, 245, 271, 280, 292, 313, 315, 319, 324, 329, 339, 351, 367, 372, 376, 385, 390, 400, 451, 457, 478, 481, 485, 495, 509, 510, 538, 545, 553, 568, 586, 597, 620, 642, 648, 739], "ζ = 1/2": [83, 97, 111, 166, 174, 192, 200, 216, 227, 241, 248, 256, 279, 291, 304, 307, 321, 324, 342, 347, 355, 363, 370, 373, 376, 384, 425, 448, 458, 479, 486, 487, 499, 504, 515, 521, 540, 565, 566, 581, 602, 621, 636, 646, 741]}, "(0, 0, ζ)": {"ζ = 0": [0, 0, 0, 163, 185, 190, 190, 196, 196, 252, 252, 290, 290, 296, 296, 297, 333, 333, 344, 354, 366, 366, 382, 382, 401, 413, 425, 447, 447, 452, 452, 517, 517, 518, 518, 524, 526, 577, 581, 581, 594, 623, 623, 649, 696], "ζ = 3/4*": [54, 54, 87, 135, 159, 159, 212, 217, 217, 258, 258, 274, 274, 290, 311, 311, 337, 337, 338, 348, 360, 360, 377, 386, 386, 412, 438, 441, 441, 464, 464, 504, 504, 524, 524, 527, 532, 577, 577, 577, 594, 623, 623, 646, 706], "ζ = 3/2": [91, 91, 122, 131, 131, 131, 228, 231, 231, 252, 252, 267, 267, 277, 325, 325, 325, 335, 347, 347, 354, 354, 374, 377, 377, 424, 432, 442, 442, 475, 475, 494, 494, 524, 524, 530, 540, 574, 574, 575, 592, 624, 624, 644, 715]}}, "density_of_states": {"bin_width_cm-1": 40, "percent_of_modes": [0, 1, 5, 2, 5, 7, 7, 8, 11, 10, 3, 8, 9, 7, 6, 6, 2, 0, 2]}, "mean_frequency_cm-1": 383, "mean_frequency_by_element_cm-1": {"Li": 425, "Pu": 131, "O": 369}, "debye_temperature_of_the_mean_frequency_K": 735, "widest_gap_cm-1": 39, "branch_groups": [{"branches": 44, "range_cm-1": [0, 657], "kinetic_energy_percent": {"Li": 53, "O": 40}}, {"branches": 1, "range_cm-1": [696, 741], "kinetic_energy_percent": {"Li": 52, "O": 48}}], "zero_point_energy_meV_per_atom": 71.2, "vibrational_free_energy_meV_per_atom": {"50 K": 71, "100 K": 70, "200 K": 64, "298 K": 51, "600 K": -25, "1000 K": -180}, "vibrational_entropy_J_per_K_mol_atoms": {"50 K": 0.7, "100 K": 2.9, "200 K": 9.6, "298 K": 16.2, "600 K": 31.0, "1000 K": 43.1}, "isochoric_heat_capacity_J_per_K_mol_atoms": {"50 K": 1.6, "100 K": 5.7, "200 K": 14.0, "298 K": 18.6, "600 K": 23.0, "1000 K": 24.2}, "isochoric_specific_heat_at_298_K_J_per_g_K": 0.704, "mean_on_site_force_constant_N_per_m": {"Li": 83, "Pu": 396, "O": 148}, "rms_displacement_along_one_axis_at_298_K_Å": {"Li": 0.114, "Pu": 0.062, "O": 0.087}, "rms_displacement_along_one_axis_at_0_K_Å": {"Li": 0.083, "Pu": 0.027, "O": 0.059}, "rms_displacement_by_axis_at_298_K_Å": {"Li": {"c": 0.12, "perpendicular to c": 0.11}, "Pu": {"c": 0.06, "perpendicular to c": 0.063}, "O": {"c": 0.088, "perpendicular to c": 0.086}}}, "structure": {"cell": {"a": 5.563, "c": 16.038}, "sites": [["Li", "6c", 0, 0, 0.3566], ["Li", "18f", 0.0229, 0.3765, 0.8761], ["Pu", "3a", 0, 0, 0], ["O", "18f", 0.0076, 0.3577, 0.7523]], "relaxed_in": "r²SCAN", "starting_structure": "a calculated one from the Open Quantum Materials Database"}, "ground_state": {"method": "r²SCAN", "program": "dft", "energy_above_hull_meV_per_atom": 16, "magnetic_order": "ferromagnetic", "kind_of_order_is_decided_in_this_method": false}, "notes_on_the_results": {"notes": ["The zone's boundary is listed only where a wave doubles the cell. The softest mode there has 78% of its kinetic energy on Pu and 14% on O. Pu moves furthest.", "The forces are those of its calculated ferromagnetic order at 0 K.", "The remaining notes are on the crystal's structure and ground state.", "The ground state's moments on plutonium are the spins alone, without the orbital moments that spin–orbit coupling brings. The real moments on plutonium, and their order, may be quite different, or they may vanish.", "The magnetic order is undecided, since the lowest states are too close to rank with confidence.", "The gap depends on the order: in r²SCAN and on the same k-points, another state, with opposed spins and no net moment, has a gap that is 0.09 eV wider."]}, "run_times": {"this_property": ["r²SCAN single point, 73 runs (spin-polarised): from 26 s (15 atoms, 200 k-points) to 7.1 min (30 atoms, 100 k-points) on 16 vCPUs, summing to 3.6 h.", "PBEsol+U single point, 5 runs (15 atoms, spin-polarised): from 8 s (50 k-points, light settings) to 36 s (320 k-points) on 4 vCPUs (Intel Xeon), summing to 70 s.", "PBEsol+U search for the lowest filling of the orbitals, 2 runs (15 atoms, 25 k-points, spin-polarised, light settings): 5 to 67 s each on 4 vCPUs (Intel Xeon).", "PBEsol+U relaxation (15 atoms, 4×4×4 k-mesh, spin-polarised, 8 steps): 78 s on 4 vCPUs (Intel Xeon).", "PBEsol+U single point with band energies, 2 runs (15 atoms, 320 k-points, spin-polarised): 13 s (bands at 90 k-points) and 15 s (bands at 50 k-points) on 16 vCPUs (Intel Xeon).", "PBEsol+U DFPT permittivity and Born charges with their ground state (15 atoms, 100 k-points, spin-polarised): 1.8 min on 16 vCPUs (Intel Xeon).", "phonopy, phonon spectrum and thermal properties from given force constants (15 atoms): 25 s on 4 vCPUs (Intel Xeon).", "phonopy, phonon density of states from given force constants (15 atoms): 12 s on 4 vCPUs (Intel Xeon).", "phonopy, phonon dispersion from given force constants (15 atoms): 2 s on 4 vCPUs (Intel Xeon).", "Together these used 59 vCPU-hours."]}}